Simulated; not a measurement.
{"formula": "YCu2O4", "space_group": "C2/c", "property": "vacancy", "of": {"defect": "O vacancy", "site": ["O", "8f", 0.2106, 0.425, 0.0995], "charge": 0}, "method": {"name": "r²SCAN supercell, relaxed in a fixed cell", "program": "dft", "known_error": "In 25 pure metals the vacancy's energy was 0.3 eV from the measured one on average and up to 1.1 eV off, and O's in twelve oxides 0.8 eV and up to 1.9; no alloy or metallic compound was checked, and of magnetic compounds only two oxides, whose O vacancies were 0.3 and 0.9 eV too high."}, "notes": ["It is in an antiferromagnetic supercell of 84 atoms that repeats every 10.1 Å.", "In the compound the chemical potential of O is at most its element's, and wherever it is lower, the vacancy costs less by as much.", "Only the neutral defect was calculated, though in a crystal with a gap a charged one may cost less.", "An element's sites are numbered in the order in which the structure lists them.", "The remaining notes are on the crystal's structure and ground state.", "r²SCAN can choose the wrong magnetic order, or give one to a crystal that really has none."], "caution": "The crystal's structure or ground state is in some doubt; see the notes after the results.", "values": {"formation_energy_with_its_atom_put_in_its_element_eV": 2.58, "the_same_with_no_atom_moved_eV": 3.16, "element_as": "O₂ molecules", "change_of_net_moment_muB": 0.0}, "structure": {"cell": {"a": 7.843, "b": 9.561, "c": 5.599, "beta": 133.68}, "sites": [["Y", "4e", 0, 0.3752, 0.25], ["Cu", "4a", 0, 0, 0], ["Cu", "4c", 0.25, 0.25, 0], ["O", "8f", 0.154, 0.1786, 0.1954], ["O", "8f", 0.2106, 0.425, 0.0995]], "relaxed_in": "r²SCAN", "starting_structure": "a calculated one from the Materials Project"}, "ground_state": {"method": "r²SCAN", "program": "dft", "energy_above_hull_meV_per_atom": 0, "magnetic_order": "antiferromagnetic"}, "notes_on_the_results": {"notes": ["Of the sites that DFT relaxed, the cheapest is O2.", "Relaxing moves the nearest atoms: 2 Cu by 0.06 Å inwards on average.", "The crystal's gap in r²SCAN is 0.40 eV, and the vacancy leaves no level deep in it, and no free electrons or holes. Its filled levels lie in the valence band or near it, so any electrons that it frees lie that low, which doesn't rule out a deep donor.", "A learned potential (PET-OMat) gave DFT its first guesses, and found no other low minimum by pushing the atoms around this vacancy. Also relaxed: O1, 0.01 eV higher (its largest move is O's 0.25 Å).", "The remaining notes are on the crystal's structure and ground state.", "Without a U, the gap in r²SCAN of a compound with moments on an open d shell can be several times too narrow."]}, "run_times": {"this_property": ["The learned potential PET-OMat, relaxations of a supercell with a vacancy (83 atoms, 2 defect positions): 57 s on 16 vCPUs (AMD EPYC).", "r²SCAN relaxation in a fixed cell, 3 runs (12 k-points, spin-polarised): from 90 s (84 atoms, 6 steps) to 1.9 min (83 atoms, 5 steps) on 16 vCPUs (AMD EPYC), summing to 5.1 min.", "r²SCAN single point, 2 runs (14 atoms, spin-polarised): 20 s (72 k-points) and 1.9 min (288 k-points) on 4 vCPUs (Intel Xeon).", "r²SCAN single point, 4 runs (83 atoms, spin-polarised): from 68 s (12 k-points) to 4.4 min (48 k-points) on 16 vCPUs (AMD EPYC), summing to 11 min.", "Together these used 4.7 vCPU-hours.", "Its runs, timed or not, include those on the perfect crystal, but not any shared ones behind its element's energy."]}}